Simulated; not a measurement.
{"material": "amorphous Sn₀.₆Al₀.₄O₁.₈ on 4H-SiC", "family": "amorphous insulators on GaN and silicon carbide", "design": {"channel": "4H-SiC", "host": "Sn", "guest": "Al", "share": 0.4, "nitrogen": 0}, "what": "one cell of amorphous Sn₀.₆Al₀.₄O₁.₈", "formula": "Al16Sn24O72", "method": "Quenched from the melt with the learned potential PET-MAD, which also gave the vibrations, and relaxed with its cell in r²SCAN (our DFT code). The gap with vibrations is from one snapshot, so its difference from the gap at rest is noisy. A gap is at Γ. It passes over one filled level for every 20 anions, and up to as many empty ones that are spread over fewer than ten atoms. The optical permittivity is from r²SCAN in VASP.", "check_against_measurements": {"summary": "Barriers for holes were compared with 18 photoemission values from three groups, mostly of simple oxides on GaN. A change of insulator within one group's values was 0.63 eV off, against 1.03 eV for predicting no change, but among the metal oxides alone it was hardly better than predicting no change. Barriers for electrons failed the same check (1.6 eV off, no better than no change), and oxynitrides, the interface's own dipole and the other properties are unchecked.", "properties": {"barrier for holes": {"bar": "missed, with an error in a change of 0.63 eV, where 0.5 was allowed and predicting no change gives 1.03", "least_change_taken_as_resolved": "0.65 eV"}}, "failed": {"barrier for electrons": "an error in a change of 1.63 eV, against a bar of 0.50 and 1.60 for predicting no change"}}, "known_limit": "Against 12 measured cases on GaN and SiC, ten of this method's conduction edges were within about 0.8 eV, as often high as low. MgO's was about 3 eV too low, and that of an oxide of Al and Ti 1.5 eV too high. So a change in the barrier for electrons between insulators was no better than predicting none.", "caveats": ["By our own rule, a cell is partly crystallised if its cations' strongest Bragg peak is over half a perfect crystal's. Glassy ones have 0.15 to 0.4 of it, and some lie between.", "The hybrid's gaps of these glasses can miss those of real films by about 2 eV either way. Silica's is 9.9 eV against a measured 8.9 (Afanas'ev and Stesmans, 2000), and MgO's barriers on GaN are 2.3 eV for holes and 0.1 for electrons, against a measured 1.2 and 2.8 (Supardan and colleagues, 2019)."], "quench_ps": 13.8, "partly_crystallised": false, "density_g_cm3": 4.683, "optical_permittivity_zz": 3.264, "gap_ev": {"r2scan": 2.086, "hse06": 3.144, "dielectric_dependent_pbe0": 4.443, "dielectric_dependent_pbe0_with_vibrations": 4.144}, "cations": {"Al": {"anions_around": 4.438, "median_bond_angstrom": 1.797}, "Sn": {"anions_around": 5.375, "median_bond_angstrom": 2.043}}, "largest_force_left_ev_angstrom": 0.051, "structure_from_learned_potential": {"lattice_angstrom": [[11.632, 0.0, 0.0], [0.0, 11.632, 0.0], [0.0, 0.0, 11.632]], "sites_fractional": [["Sn", 0.6714, 0.7121, 0.9504], ["Al", 0.0509, 0.2896, 0.826], ["O", 0.5879, 0.1468, 0.0734], ["Sn", 0.7861, 0.4568, 0.4326], ["O", 0.7436, 0.1505, 0.7205], ["O", 0.0165, 0.5838, 0.8826], ["Sn", 0.0868, 0.0188, 0.237], ["Sn", 0.958, 0.2304, 0.4477], ["Sn", 0.341, 0.286, 0.7959], ["O", 0.1822, 0.0828, 0.1108], ["Sn", 0.2269, 0.2271, 0.365], ["O", 0.581, 0.7716, 0.8242], ["O", 0.0701, 0.1665, 0.3341], ["O", 0.7084, 0.7896, 0.3594], ["O", 0.6164, 0.7507, 0.1093], ["O", 0.4186, 0.5954, 0.1764], ["O", 0.6031, 0.5507, 0.9429], ["O", 0.9975, 0.395, 0.7269], ["O", 0.7182, 0.0187, 0.2176], ["Sn", 0.4387, 0.77, 0.1319], ["O", 0.9365, 0.332, 0.9261], ["O", 0.366, 0.2287, 0.4584], ["O", 0.9137, 0.0436, 0.2987], ["Sn", 0.5077, 0.2991, 0.3985], ["O", 0.1937, 0.2888, 0.8924], ["Sn", 0.8076, 0.9242, 0.3497], ["O", 0.8632, 0.8632, 0.5117], ["O", 0.9633, 0.985, 0.0931], ["O", 0.2082, 0.3311, 0.2365], ["O", 0.8028, 0.5108, 0.8372], ["O", 0.2914, 0.4046, 0.6819], ["Sn", 0.3767, 0.9432, 0.3304], ["Sn", 0.137, 0.4077, 0.6204], ["Al", 0.8451, 0.0689, 0.1478], ["O", 0.392, 0.1566, 0.7026], ["O", 0.5314, 0.4177, 0.1197], ["Sn", 0.748, 0.675, 0.2206], ["Sn", 0.7641, 0.7378, 0.5819], ["O", 0.275, 0.4717, 0.0441], ["Al", 0.6937, 0.1367, 0.8774], ["Al", 0.5823, 0.0621, 0.5015], ["Sn", 0.936, 0.8209, 0.0548], ["O", 0.5844, 0.2378, 0.2564], ["O", 0.8556, 0.8089, 0.2059], ["O", 0.837, 0.5651, 0.3134], ["O", 0.5972, 0.213, 0.5232], ["Al", 0.5211, 0.5019, 0.2528], ["O", 0.4667, 0.9924, 0.17], ["O", 0.796, 0.8366, 0.9386], ["Sn", 0.1922, 0.1179, 0.9511], ["Al", 0.6254, 0.2965, 0.1022], ["O", 0.8702, 0.719, 0.7204], ["O", 0.2489, 0.0554, 0.3209], ["O", 0.9782, 0.4549, 0.1274], ["Al", 0.8801, 0.8462, 0.8075], ["Al", 0.7024, 0.2643, 0.6212], ["O", 0.8164, 0.5669, 0.5687], ["Al", 0.5732, 0.7334, 0.3979], ["Sn", 0.6414, 0.4253, 0.8351], ["O", 0.6416, 0.3869, 0.6757], ["Al", 0.1594, 0.7497, 0.2149], ["O", 0.4141, 0.8844, 0.7579], ["O", 0.9557, 0.1038, 0.5617], ["O", 0.3636, 0.1594, 0.9456], ["O", 0.9209, 0.2041, 0.1359], ["O", 0.4039, 0.8852, 0.9891], ["O", 0.4234, 0.6812, 0.9737], ["O", 0.112, 0.2273, 0.6961], ["O", 0.2031, 0.0144, 0.8165], ["O", 0.5215, 0.0483, 0.3661], ["Sn", 0.9371, 0.5575, 0.7166], ["Al", 0.3705, 0.7894, 0.8715], ["O", 0.8242, 0.3138, 0.5395], ["O", 0.7343, 0.8879, 0.7086], ["O", 0.1076, 0.3232, 0.4749], ["O", 0.73, 0.035, 0.4733], ["O", 0.8106, 0.6383, 0.0513], ["Sn", 0.4328, 0.5112, 0.0019], ["O", 0.4091, 0.4324, 0.3276], ["Al", 0.1082, 0.7056, 0.919], ["Al", 0.5797, 0.0853, 0.2247], ["O", 0.6014, 0.7188, 0.5448], ["Al", 0.9178, 0.1953, 0.9844], ["O", 0.2353, 0.7325, 0.8555], ["Al", 0.891, 0.348, 0.1851], ["O", 0.883, 0.3375, 0.3361], ["O", 0.5466, 0.9968, 0.6292], ["O", 0.9409, 0.9694, 0.7365], ["O", 0.6236, 0.4256, 0.3906], ["Sn", 0.902, 0.4948, 0.9854], ["O", 0.6039, 0.6165, 0.3019], ["O", 0.195, 0.0094, 0.5793], ["Sn", 0.3551, 0.998, 0.6408], ["O", 0.4572, 0.3998, 0.8645], ["O", 0.7589, 0.367, 0.1159], ["O", 0.59, 0.0233, 0.868], ["O", 0.3854, 0.909, 0.4961], ["Sn", 0.2659, 0.4867, 0.2144], ["O", 0.0049, 0.8168, 0.8931], ["O", 0.0717, 0.5659, 0.6092], ["Al", 0.5743, 0.9095, 0.7545], ["O", 0.1832, 0.6159, 0.2759], ["O", 0.087, 0.7297, 0.0753], ["Sn", 0.82, 0.0122, 0.6194], ["O", 0.4759, 0.8015, 0.3082], ["O", 0.6584, 0.2804, 0.9211], ["O", 0.8005, 0.1028, 0.9802], ["Sn", 0.0872, 0.0583, 0.6961], ["O", 0.0247, 0.1444, 0.8908], ["O", 0.0788, 0.8575, 0.2805], ["Sn", 0.4719, 0.0409, 0.9996], ["O", 0.2905, 0.8294, 0.1995]]}, "structure_after_r2scan": {"lattice_angstrom": [[11.809, 0.077, -0.08], [0.077, 11.642, -0.122], [-0.08, -0.122, 11.434]], "sites_fractional": [["Sn", 0.6798, 0.7094, 0.946], ["Al", 0.0498, 0.2877, 0.825], ["O", 0.5929, 0.143, 0.0655], ["Sn", 0.7827, 0.4551, 0.4296], ["O", 0.7413, 0.1517, 0.7225], ["O", 0.0163, 0.5822, 0.8814], ["Sn", 0.0837, 0.0192, 0.2408], ["Sn", 0.9585, 0.2302, 0.4515], ["Sn", 0.3364, 0.283, 0.7992], ["O", 0.1768, 0.0848, 0.1165], ["Sn", 0.2241, 0.2292, 0.3647], ["O", 0.5954, 0.7655, 0.814], ["O", 0.0689, 0.1694, 0.334], ["O", 0.7048, 0.797, 0.3592], ["O", 0.6179, 0.7495, 0.1047], ["O", 0.4258, 0.5963, 0.173], ["O", 0.6038, 0.5514, 0.9444], ["O", 0.9963, 0.393, 0.7245], ["O", 0.7193, 0.0199, 0.2152], ["Sn", 0.441, 0.7662, 0.1258], ["O", 0.933, 0.3306, 0.9226], ["O", 0.3652, 0.2345, 0.4555], ["O", 0.912, 0.0466, 0.3044], ["Sn", 0.5052, 0.3, 0.3976], ["O", 0.1902, 0.2905, 0.8974], ["Sn", 0.8074, 0.9271, 0.3501], ["O", 0.8634, 0.8634, 0.5116], ["O", 0.9626, 0.9823, 0.0972], ["O", 0.2105, 0.3346, 0.2374], ["O", 0.8011, 0.5123, 0.8367], ["O", 0.2862, 0.4061, 0.69], ["Sn", 0.3779, 0.9484, 0.3225], ["Sn", 0.1354, 0.4117, 0.6242], ["Al", 0.845, 0.0702, 0.1468], ["O", 0.3835, 0.152, 0.7012], ["O", 0.5339, 0.4162, 0.1191], ["Sn", 0.7445, 0.6779, 0.2218], ["Sn", 0.7638, 0.7425, 0.5823], ["O", 0.2825, 0.4685, 0.0431], ["Al", 0.6896, 0.1346, 0.8821], ["Al", 0.5839, 0.064, 0.5039], ["Sn", 0.9379, 0.8176, 0.0605], ["O", 0.58, 0.2359, 0.2543], ["O", 0.8564, 0.8065, 0.2116], ["O", 0.8304, 0.5639, 0.3114], ["O", 0.5938, 0.2153, 0.5252], ["Al", 0.5268, 0.5018, 0.2559], ["O", 0.4599, 0.0076, 0.1671], ["O", 0.7983, 0.8371, 0.9435], ["Sn", 0.1919, 0.1228, 0.9577], ["Al", 0.6257, 0.2939, 0.1015], ["O", 0.8686, 0.7195, 0.7222], ["O", 0.2472, 0.0566, 0.3265], ["O", 0.9757, 0.4523, 0.1288], ["Al", 0.8795, 0.8484, 0.8105], ["Al", 0.7026, 0.2648, 0.6214], ["O", 0.8129, 0.5677, 0.5668], ["Al", 0.5717, 0.7426, 0.3976], ["Sn", 0.6404, 0.4245, 0.836], ["O", 0.643, 0.3906, 0.6733], ["Al", 0.1661, 0.751, 0.2141], ["O", 0.4163, 0.8767, 0.7546], ["O", 0.9561, 0.1047, 0.5654], ["O", 0.3617, 0.1623, 0.9497], ["O", 0.9223, 0.203, 0.1351], ["O", 0.4111, 0.8831, 0.9864], ["O", 0.4198, 0.6785, 0.9638], ["O", 0.1149, 0.2217, 0.6973], ["O", 0.2034, 0.0098, 0.8284], ["O", 0.5235, 0.0477, 0.3664], ["Sn", 0.9313, 0.556, 0.7143], ["Al", 0.362, 0.7893, 0.868], ["O", 0.82, 0.3123, 0.5389], ["O", 0.7371, 0.8929, 0.709], ["O", 0.1062, 0.3235, 0.478], ["O", 0.7299, 0.0382, 0.4767], ["O", 0.8125, 0.6371, 0.0519], ["Sn", 0.4362, 0.5105, 0.0003], ["O", 0.4121, 0.4373, 0.3273], ["Al", 0.1059, 0.7052, 0.9177], ["Al", 0.5808, 0.085, 0.2232], ["O", 0.6026, 0.7284, 0.5467], ["Al", 0.9169, 0.1946, 0.9812], ["O", 0.2289, 0.7348, 0.853], ["Al", 0.8905, 0.3471, 0.1857], ["O", 0.8888, 0.341, 0.3392], ["O", 0.5433, 0.9924, 0.6259], ["O", 0.9431, 0.9679, 0.7396], ["O", 0.6216, 0.4245, 0.3852], ["Sn", 0.9059, 0.496, 0.9835], ["O", 0.6036, 0.6206, 0.3054], ["O", 0.1928, 0.9937, 0.5864], ["Sn", 0.3553, 0.9907, 0.6364], ["O", 0.4581, 0.3959, 0.8616], ["O", 0.7562, 0.36, 0.1249], ["O", 0.5886, 0.0209, 0.8646], ["O", 0.3815, 0.9038, 0.4872], ["Sn", 0.2735, 0.4861, 0.2154], ["O", 0.0028, 0.8153, 0.896], ["O", 0.0654, 0.5667, 0.6099], ["Al", 0.5759, 0.904, 0.7505], ["O", 0.194, 0.6189, 0.2754], ["O", 0.0875, 0.7252, 0.0766], ["Sn", 0.8233, 0.0152, 0.6226], ["O", 0.4818, 0.81, 0.2982], ["O", 0.6588, 0.2814, 0.9226], ["O", 0.803, 0.1009, 0.9782], ["Sn", 0.0894, 0.0531, 0.7033], ["O", 0.0259, 0.1441, 0.8907], ["O", 0.0832, 0.8583, 0.2797], ["Sn", 0.4708, 0.0413, 0.9942], ["O", 0.2937, 0.8297, 0.1931]]}, "run_times": ["r²SCAN and HSE06 on the channel's crystal in our DFT code (8 atoms): 8 s on 16 vCPUs (Intel Xeon).", "melt, quench and vibrations of the glass with PET-MAD, 6 runs (112 atoms): 1,920 to 2,768 s each on 4 vCPUs (AMD EPYC).", "r²SCAN relaxation of the glass in our DFT code, 6 runs (112 atoms): 139 to 294 s each on 16 vCPUs (AMD EPYC, Intel Xeon).", "levels of the glass in our DFT code, once with HSE06 and twice with dielectric-dependent PBE0, 6 runs (112 atoms): 239 to 422 s each on 16 vCPUs (AMD EPYC, Intel Xeon).", "melt and quench of the insulator on the channel with PET-MAD, 10 runs (292 atoms): 765 to 1,965 s each on 16 vCPUs (AMD EPYC, Intel Xeon).", "r²SCAN relaxation of the stack in our DFT code, 10 runs (388 atoms): 215 to 1,196 s each on 16 vCPUs (AMD EPYC, Intel Xeon)."]}